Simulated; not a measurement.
{"formula": "NbMnRuAl", "space_group": "F-43m", "property": "optical response and colour of a metal", "method": {"name": "r²SCAN", "program": "dft", "known_error": "In our tests on 21 metals, its reflectance near 633 nm missed the measured one by 4 percentage points in the median, but by 19 to 28 in copper, TiN and AuAl₂, and in an earlier test by 38 in VN."}, "notes": ["The spectrum is that of independent particles, without local fields or spin–orbit coupling. The free electrons' damping isn't calculated, but taken as 0.1 eV. The transitions between bands are smeared by 0.1 eV, and their lifetimes, which would smooth peaks and dips, are left out.", "A reflectance is a flat surface's at normal incidence, and the colour is that of its mirror reflection in daylight. They and ε are means over polarisations. The film is free-standing and has that mean ε, and the sunlight is AM1.5G. The sphere is far smaller than the wavelength, and a value for a range is a mean over photon energy. The dip is the lowest clear local minimum from 390 to 750 nm, and its place is only rough.", "These are the figures of the magnetic order that is given, and can change much with that order. The plasma energy and colour can be far off if the moments are false. Its magnetic order, with its orbitals, has less symmetry than the structure, and so adds to any difference between polarisations. Domains, or warmth, would average that part out.", "The lowest plasmon is taken as the first energy at which ε₁ rises through zero with an ε₂ under 2, or under 5 if that zero is sharp. The strongest peak of energy loss can lie far higher. Over 8 eV ε₁ often grazes zero, so the plasmon can be many eV wide, and another zero could have counted. Its energy hasn't been tested against measurement.", "The remaining notes are on the crystal's structure and ground state.", "r²SCAN can give a metal moments that are too large, or that the real one lacks, and can choose the wrong order."], "caution": "The crystal's structure or ground state is in some doubt; see the notes after the results.", "values": {"unscreened_plasma_energy_of_free_electrons_eV": 3.03, "polarisation_of_plasmon_and_onset": "in the direction in which the crystal conducts best", "lowest_plasmon_eV": 19.07, "interband_onset_eV": null, "reflectance_percent": {"450 nm": 46, "550 nm": 53, "633 nm": 51, "650 nm": 51}, "permittivity_at_633_nm": {"ε1": 9.7, "ε2": 23}, "dip_in_reflectance": {"wavelength_nm": 460, "reflectance_percent": 45}, "interband_ε2": {"0.5 eV": 60, "0.75 eV": 49, "1 eV": 29, "1.25 eV": 21, "1.5 eV": 25, "2 eV": 23, "3 eV": 24, "5 eV": 12}, "colour_CIELAB": {"L*": 78, "a*": -3, "b*": 5, "C*": 6}, "sunlight_absorbed_by_an_opaque_piece_percent": 45, "daylight_through_a_10_nm_film_percent": 19, "width_of_hyperbolic_range_eV": null, "absorption_of_a_small_sphere_in_water_um2_per_um3": {"400 to 700 nm": 9.6, "700 to 1350 nm": 4.6}, "mean_interband_ε2_from_800_to_2500_nm": 35}, "structure": {"cell": {"a": 6.183}, "sites": [["Nb", "4a", 0, 0, 0], ["Mn", "4c", 0.25, 0.25, 0.25], ["Ru", "4d", 0.75, 0.75, 0.75], ["Al", "4b", 0.5, 0.5, 0.5]], "relaxed_in": "r²SCAN", "starting_structure": "a calculated one from the Open Quantum Materials Database"}, "ground_state": {"method": "r²SCAN", "program": "dft", "energy_above_hull_meV_per_atom": 63, "magnetic_order": "antiferromagnetic"}, "notes_on_the_results": {"notes": ["The free electrons' plasma energy is 3.03 eV (3.4 along c, 2.8 at 15° from a and 2.8 at 15° from b). The plasmon is given for light polarised in the direction in which the crystal conducts best. That polarisation's ε₁ first rises through zero at 1.26 eV, but with an ε₂ of 20 that is too damped to count as a plasmon. The lowest zero that is sharp, or has little loss, is the plasmon at 19.07 eV.", "Up to 8 eV, the mean ε₂ of the transitions between bands has a local peak of 26 at 3.2 eV. For light polarised in the direction in which the crystal conducts best, the ε₂ of the transitions between bands is already over 1 at 0.3 eV, the lowest energy that is looked at, so no onset is given. A clear window, in which it stays under 1 just above the plasmon, is looked for only where the plasmon lies under 5 eV.", "At 633 nm, depending on the polarisation, the reflectance runs from 46 to 54%, a contrast of 7 points by the unrounded values.", "Between 0.5 and 5 eV, a small sphere of it in water absorbs with its most prominent peak at 2.60 eV, where its cross-section for each volume is 14 μm² per μm³ and ε is 2.7 + 16i for the polarisation that absorbs most. By 5 eV that cross-section has risen further, to 45. The sphere's plasmon needs ε₁ near −3.5 and a small ε₂.", "From 0.37 eV to 1.25 eV, ε₁ is negative for one polarisation and positive for another, and that is the widest of several such stretches. But to count as hyperbolic it has to be larger in size than ε₂ in both, and no such range is 0.05 eV wide. Within that stretch it comes nearest at 0.47 eV, where ε is −27 + 88i along c and 17 + 58i along b.", "The order of its spins splits polarisations that the structure makes alike, so its contrast between polarisations and any hyperbolic range may owe something to that order, and aren't given as values.", "The remaining notes are on the crystal's structure and ground state.", "In its magnetic order, a distortion strains the crystal by up to 0.8%, which is averaged out in the structure that is given."]}, "run_times": {"this_property": ["r²SCAN single point with independent-particle optics (8 atoms, 2,048 k-points, 115 bands, k·p interpolation between the k-points, spin-polarised): 2.0 min on 16 vCPUs (AMD EPYC)."]}}